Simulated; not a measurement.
{"formula": "Fe4Co3", "space_group": "R-3m", "property": "magnetocrystalline anisotropy and orbital moments", "method": {"name": "r²SCAN with spin–orbit coupling, in the projected form, by second variation, summed by tetrahedra", "program": "dft", "known_error": "On 20 ferromagnetic metals in our tests, given their measured structures and orders, it had the measured easy direction for 16 and the anisotropy constant within a factor of two for 10, but another order can reverse its sign. r²SCAN has no unique form for spins that can tilt. On 60 random magnets with small cells, in the DFT code but with smearing, older PAW data and coarser k-meshes, the spin–orbit part in its multicollinear form, which we trust less, differed from the projected form's by a median of 21%, and had the other sign for 6. In the projected form, second variation came within 10% of self-consistent runs for 56 of the 58 of those that had both."}, "notes": ["The anisotropy is for 0 K, and includes the dipolar energy. We haven't tested the orbital moments against measurements.", "An element's sites are numbered as they come in the structure.", "The remaining notes are on the crystal's structure and ground state.", "r²SCAN puts the magnetic metals Cr, Fe and Co too low in energy beside many of their compounds, so one that has been made can seem unstable, most of all where that element is among its competing phases.", "r²SCAN can give a metal moments that are too large, or that the real one lacks, and can choose the wrong order."], "caution": "Some of these results are doubtful; see the notes after them.", "values": {"anisotropy_constant_MJ_per_m3": -0.012, "anisotropy_energy_meV_per_magnetic_atom": -0.0008, "easy_plane_at_right_angles_to": "c", "direction_is_clear_of_the_k_point_error": false, "spin_magnetisation_T": 2.45, "orbital_moments_μB": {"spins along c": {"Fe1": 0.053, "Fe2": 0.052, "Co1": 0.065, "Co2": 0.071}, "spins along a": {"Fe1": 0.053, "Fe2": 0.055, "Co1": 0.065, "Co2": 0.071}}}, "structure": {"cell": {"a": 4.01, "c": 17.213}, "sites": [["Fe", "6c", 0, 0, 0.1411], ["Fe", "6c", 0, 0, 0.2861], ["Co", "3a", 0, 0, 0], ["Co", "6c", 0, 0, 0.4281]], "relaxed_in": "r²SCAN", "starting_structure": "a calculated one from the Alexandria database"}, "ground_state": {"method": "r²SCAN", "program": "dft", "energy_above_hull_meV_per_atom": 26, "magnetic_order": "ferromagnetic"}, "notes_on_the_results": {"notes": ["Spin–orbit coupling is added to the collinear state by second variation. In r²SCAN the spin moments within atomic spheres are Fe1 2.90, Fe2 3.02, Co1 1.93, Co2 1.98 μB. The magnetic atoms are taken to be those of Fe1, Fe2, Co1 and Co2.", "The spins come out lying in the plane at right angles to c. Along c they cost 0.0008 meV per magnetic atom more, so K = −0.0118 MJ/m³, to within about 0.0176 from the k-points and how they are summed. K is too near its error, so which direction is easier isn't settled.", "In meV per magnetic atom, the energy along a less that along c is made of −0.0025 from spin–orbit coupling in second variation with smearing, +0.0008 from removing the smearing and +0.0009 from the dipolar fields between the atoms (without a sample's shape). Half the change in each element's spin–orbit energy is Fe −0.0130, Co +0.0104. That splits what two elements cause together equally between them, and would add up to the first part if second order were exact.", "Orbital moments are means over a site's atoms, projected on orthogonalised (Löwdin) atomic orbitals, in second variation, and positive where parallel to the atom's spin.", "The anisotropy field 2|K|/M would be 0.0121 T, but no field, magnetic hardness or energy product is given as a value, since K's sign isn't settled.", "The elements' parts nearly cancel, so second variation may be far off a self-consistent result.", "The dipolar part is summed over the spin density of the run without spin–orbit coupling. It leaves out each atom's field on itself, taking an atom to be all the points that lie nearest to it. With touching spheres as the atoms, it would be +0.0008 meV per magnetic atom, in place of +0.0009.", "In its projected form, r²SCAN sees the spin density only along the direction that is being tested, so a tilt of the spins away from that direction has no exchange field.", "The finest k-mesh has 4,000 points. The directions' energies are summed on it by tetrahedra, which have no smearing but converge more slowly with the k-mesh. The density, the spin and orbital moments and the elements' shares have a Gaussian smearing of 0.1 eV. The PAW data and the cutoff, of 561 eV, are the defaults of the DFT code.", "The remaining notes are on the crystal's structure and ground state.", "Another structure of this formula, one from Alexandria in space group I4/mmm, lies 20 meV per atom below the crystal."]}, "run_times": {"this_property": ["r²SCAN single point (7 atoms, 500 k-points, spin-polarised): 15 s on 4 vCPUs (Intel Xeon).", "NumPy and SciPy, dipolar sum over the spin density: 4 s on 4 vCPUs (Intel Xeon).", "r²SCAN single point with force-theorem magnetic anisotropy, continued from the converged state (7 atoms, 500 k-points, 4,000-point k-mesh for the non-self-consistent bands, spin-polarised): 2.9 min on 4 vCPUs (Intel Xeon).", "Together these used 13 vCPU-minutes."]}}